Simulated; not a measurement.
{"formula": "Ca4V2O9", "space_group": "P-3c1", "property": "Seebeck coefficient against doping and temperature", "of": {"carriers": "holes"}, "method": {"name": "Boltzmann equation at a constant relaxation time, on HSE06's bands with spin–orbit coupling, as our own script fitted them to its levels and r²SCAN's", "program": "The DFT code and BoltzTraP2 26.3.1", "known_error": "In our only tests with gaps over 1 eV in r²SCAN, on three oxides and TiCoSb, whose gaps reach 2.2 eV, it fell short of all 14 measured coefficients, typically by a third. Our checks add no k-points between the lines that a note describes, so a value can occasionally be off by several times what they show, above all where many bands cross near an edge, as in a supercell."}, "notes": ["Each mass is that of one parabolic band with as many holes and the same conductivity or Seebeck coefficient.", "The values without an axis are for grains of all orientations side by side.", "While one sign of carrier conducts, the coefficient depends on how the relaxation time changes with energy, and not on its length. The second set of values has scattering in proportion to the density of states, which in doped crystals missed measurements by more, nearly always falling short, and sometimes had the wrong sign.", "Doping only moves the Fermi level in the static crystal's bands, which is crude at 10²¹ per cm³. Phonon drag and polarons are left out, and whether the crystal can be so doped or so heated isn't calculated.", "The remaining notes are on the crystal's structure and ground state.", "In our tests on thirteen oxides of pentavalent V, the gap in r²SCAN was from 13% narrower than the measured one to 30% wider, and more often wider."], "caution": "Some of these results are doubtful; see the notes after them.", "structure": {"cell": {"a": 5.496, "c": 14.283}, "sites": [["Ca", "4d", "1/3", "2/3", 0.0305], ["Ca", "4d", "1/3", "2/3", 0.3034], ["V", "4c", 0, 0, 0.1477], ["O", "6f", 0.2563, 0, 0.25], ["O", "12g", 0.0434, 0.3079, 0.9093]], "relaxed_in": "r²SCAN", "starting_structure": "a guess, made by putting other elements into a known structure and scaling its cell"}, "values": {"net_doping_per_cm3": [1e+18, 1e+19, 1e+20, 1e+21], "seebeck_coefficient_microvolt_per_K": {"300 K": [836, 637, 439, 238], "600 K": [868, 670, 471, 271], "900 K": [892, 694, 496, 296]}, "seebeck_coefficient_with_scattering_by_density_of_states_microvolt_per_K": {"300 K": [824, 626, 429, 242], "600 K": [872, 673, 475, 275], "900 K": [893, 694, 496, 296]}, "seebeck_coefficient_by_axis_microvolt_per_K": {"a": {"300 K": [840, 641, 443, 241], "600 K": [865, 667, 468, 268], "900 K": [883, 684, 486, 286]}, "c": {"300 K": [null, null, null, null], "600 K": [935, 736, 539, 355], "900 K": [1025, 826, 628, 433]}}, "conductivity_over_relaxation_time_1e18_per_ohm_m_s": {"300 K": [0.0011, 0.011, 0.11, 1.0], "600 K": [0.00083, 0.0083, 0.083, 0.8], "900 K": [0.00071, 0.0071, 0.071, 0.7]}, "conductivity_over_relaxation_time_by_axis_1e18_per_ohm_m_s": {"a": {"300 K": [0.0015, 0.015, 0.15, 1.5], "600 K": [0.0012, 0.012, 0.12, 1.2], "900 K": [0.001, 0.01, 0.1, 0.97]}, "c": {"300 K": [null, null, null, null], "600 K": [0.0001, 0.001, 0.01, 0.096], "900 K": [0.00015, 0.0015, 0.015, 0.15]}}, "fermi_level_below_the_valence_band_top_eV": {"300 K": [-0.2, -0.14, -0.08, -0.02], "600 K": [-0.44, -0.32, -0.2, -0.07], "900 K": [-0.69, -0.51, -0.33, -0.14]}, "conductivity_mass_in_electron_masses": {"300 K": [26, 26, 26, 27], "600 K": [34, 34, 34, 35], "900 K": [39, 39, 40, 40]}, "seebeck_mass_in_electron_masses": {"300 K": [14, 14, 14, 13], "600 K": [9.1, 9.1, 9.1, 8.7], "900 K": [7.3, 7.3, 7.3, 7.1]}, "highest_power_factor_over_relaxation_time_1e10_W_per_m_K2_s": {"300 K": 5.8, "600 K": 5.9, "900 K": 6.1}, "doping_at_that_power_factor_per_cm3": {"300 K": 1e+21, "600 K": 1e+21, "900 K": 1e+21}, "seebeck_coefficient_at_that_power_factor_microvolt_per_K": {"300 K": 238, "600 K": 271, "900 K": 296}, "gap_of_these_bands_eV": 3.65}, "ground_state": {"method": "r²SCAN", "program": "dft", "energy_above_hull_meV_per_atom": 125, "magnetic_order": "none"}, "notes_on_the_results": {"notes": ["The holes are so heavy that they may hop rather than move in bands, which the calculation assumes.", "The bands are r²SCAN's, corrected by a fit to HSE06's own levels at 19 k-points. Near the edges the fit misses a point that is left out of it by about 2 meV, on average.", "The bands have a gap of 3.65 eV, against a gap of 2.36 eV in r²SCAN with spin–orbit coupling.", "The sums count the calculated bands' states within 1.2 eV of the band edges, with BoltzTraP2's limit on the Fermi function's argument (fd._FD_XMAX) set to 60. For the second set, our script finds the mean squared velocity at each energy in bins of 0.005 meV, on up to eight randomly shifted k-meshes.", "BoltzTraP2 interpolated the bands from 255 k-points that symmetry leaves distinct, and misses further points near the edges by about 1 meV. The crystal's lattice planes lie up to 14.3 Å apart, so each k-point near a band edge was put on a line of 16 across the zone, at right angles to those planes. As a check, the sums were repeated with lines of half as many, and with a Fourier series that is smoother from one line to the next, each time with other random shifts. That changes the given tables of Seebeck coefficients and conductivities by 5% or less, with a coefficient's size taken as at least 86 μV/K and at most 500. Any that it changes by over 5%, or doesn't give, is null, as is an axis's coefficient wherever its conductivity is. So is any mass or power factor that rests on one, or itself changes by over 10%, or whose best doping isn't settled.", "The highest power factor is sought among the dopings of 10¹⁷ to 10²¹ per cm³ that give the coefficient the carriers' own sign, and leave the Fermi level within 0.5 eV of the gap. At 300, 600 and 900 K it is still rising at one of those limits."]}, "run_times": {"this_property": ["r²SCAN+SOC single point with band energies, 3 runs (30 atoms, 36 k-points): from 14 s (bands at 3 k-points) to 53 s (bands at 40 k-points) on 16 vCPUs (AMD EPYC), summing to 93 s.", "Gaussian-process model of a hybrid's correction to the bands, 2 runs: 1 to 2 s each on 4 vCPUs (AMD EPYC).", "HSE06+SOC single point with band energies, 2 runs (30 atoms, 9 k-points, bands at 8 k-points, light settings): 1.8 to 2.2 min each on 32 vCPUs (AMD EPYC).", "r²SCAN+SOC single point with band energies, 4 runs (30 atoms, 36 k-points): from 59 s (bands at 61 k-points) to 3.5 min (bands at 60 k-points) on 16 vCPUs (Intel Xeon), summing to 6.9 min.", "BoltzTraP2, band interpolation and Boltzmann transport, 3 runs (30 atoms, 28 bands): from 31 s (131 irreducible k-points) to 42 s (255 irreducible k-points) on 4 vCPUs (AMD EPYC), summing to 1.9 min.", "Together these used 4.5 vCPU-hours."]}}